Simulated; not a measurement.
{"formula": "AgFe2Mo3O12", "space_group": "P-1", "property": "Bader charges", "method": {"name": "r²SCAN+U (U = 2.5 eV on Fe and 2.7 eV on Mo), with Bader's analysis of the density", "program": "our DFT code", "known_error": "In our tests on over 100 crystals, our DFT code's and VASP's mean charges of an element differed by 0.01 e in the median, and by about 0.3 e at most, in perchlorates, where our DFT code's match a calculation with all the electrons."}, "notes": ["Sites are numbered by element in the order of the structure's list, and are given only where an element's atoms differ by 0.05 e or more.", "A Bader charge is not an oxidation state: in a salt it's usually smaller, and in an alloy it also counts how the atoms share the space.", "Our own script averages the atoms' charges, and gives any maximum of the density on a bond between two like atoms of a non-metal or metalloid to those atoms.", "The remaining notes are on the crystal's structure and ground state.", "In our tests on oxides, the gap in r²SCAN with a U missed measured ones by 0.5 eV on average, and was about as often too wide as too narrow.", "r²SCAN+U can choose the wrong magnetic order, or give one to a crystal that really has none."], "structure": {"cell": {"a": 6.914, "b": 6.946, "c": 10.985, "alpha": 83.5, "beta": 81.46, "gamma": 81.69}, "sites": [["Ag", "2i", 0.0916, 0.352, 0.2831], ["Fe", "2i", 0.2717, 0.2702, 0.6063], ["Fe", "2i", 0.3233, 0.6832, 0.9939], ["Mo", "2i", 0.2063, 0.2197, 0.9523], ["Mo", "2i", 0.2166, 0.7856, 0.3166], ["Mo", "2i", 0.3979, 0.7386, 0.6455], ["O", "2i", 0.0066, 0.717, 0.4193], ["O", "2i", 0.0313, 0.7073, 0.9709], ["O", "2i", 0.1726, 0.0301, 0.2644], ["O", "2i", 0.2026, 0.2367, 0.79], ["O", "2i", 0.2394, 0.5622, 0.6266], ["O", "2i", 0.2503, 0.6413, 0.1901], ["O", "2i", 0.2873, 0.9793, 1.0011], ["O", "2i", 0.2986, 0.9802, 0.5988], ["O", "2i", 0.3493, 0.3197, 0.4217], ["O", "2i", 0.3759, 0.3725, 0.987], ["O", "2i", 0.4045, 0.7267, 0.8026], ["O", "2i", 0.4358, 0.7459, 0.3911]], "relaxed_in": "r²SCAN+U (U = 2.5 eV on Fe and 2.7 eV on Mo)", "starting_structure": "a calculated one from the Materials Project"}, "values": {"mean_charges_e": {"Ag": 0.77, "Fe": 1.82, "Mo": 2.77, "O": -1.06}, "charges_of_unlike_sites_e": {"Fe1": 2.03, "Fe2": 1.61, "O1": -1.07, "O2": -1.07, "O3": -0.96, "O4": -1.09, "O5": -1.09, "O6": -1.06, "O7": -1.01, "O8": -1.05, "O9": -1.08, "O10": -1.14, "O11": -0.98, "O12": -1.13}, "mean_basin_volumes_Å3": {"Ag": 20.4, "Fe": 8.4, "Mo": 10.9, "O": 15.6}}, "ground_state": {"method": "r²SCAN+U", "program": "our DFT code", "energy_above_hull_meV_per_atom": 19, "magnetic_order": "antiferromagnetic"}, "run_times": {"this_property": ["Our DFT code, r²SCAN+U single point with Bader charges (72 atoms, 48 k-points, spin-polarised): 3.1 min on 32 vCPUs (AMD EPYC)."]}}